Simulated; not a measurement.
{"formula": "CaRuGa2", "space_group": "Pnma", "property": "vacancy", "of": {"defect": "Ru vacancy", "charge": 0}, "method": {"name": "r²SCAN supercell, relaxed in a fixed cell", "program": "dft", "known_error": "In 25 pure metals the vacancy's energy was 0.3 eV from the measured one on average and up to 1.1 eV off; no alloy or metallic compound was checked, and of magnetic compounds only two oxides, whose O vacancies were 0.3 and 0.9 eV too high."}, "notes": ["It is in a supercell of 64 atoms that repeats every 11.7 Å.", "In the compound the chemical potential of Ru is at most its element's, and wherever it is lower, the vacancy costs less by as much."], "values": {"formation_energy_with_its_atom_put_in_its_element_eV": 1.18, "the_same_with_no_atom_moved_eV": 1.39, "element_as": "hcp Ru (space group P6_3/mmc)", "change_of_net_moment_muB": 0.0}, "structure": {"cell": {"a": 7.362, "b": 6.802, "c": 6.007}, "sites": [["Ca", "4c", 0.0352, 0.25, 0.108], ["Ru", "4c", 0.3589, 0.25, 0.8421], ["Ga", "8d", 0.1549, 0.0524, 0.5884]], "relaxed_in": "r²SCAN", "starting_structure": "a guess, made by putting other elements into another crystal's structure, and relaxing or resizing it with learned potentials"}, "ground_state": {"method": "r²SCAN", "program": "dft", "energy_above_hull_meV_per_atom": 0, "magnetic_order": "none"}, "notes_on_the_results": {"notes": ["Relaxing moves the nearest atoms: 6 Ga by between 0.04 Å inwards and 0.08 Å outwards; 2 Ca by 0.10 Å inwards.", "A learned potential (PET-OMat) gave DFT its first guess, and found no other low minimum by pushing the atoms around this vacancy."]}, "run_times": {"this_property": ["The learned potential PET-OMat, relaxations of a supercell with a vacancy (63 atoms, 1 defect position): 41 s on 16 vCPUs (AMD EPYC).", "r²SCAN relaxation in a fixed cell, 2 runs (16 k-points, 5 steps): 39 s (63 atoms) and 2.2 min (64 atoms) on 16 vCPUs.", "r²SCAN single point, 5 runs: from 13 s (16 atoms, 500 k-points) to 2.6 min (63 atoms, 5×5×5 k-mesh) on 16 vCPUs, summing to 5.5 min.", "r²SCAN single point (16 atoms, 64 k-points): 10 s on 4 vCPUs (AMD EPYC).", "Together these used 2.4 vCPU-hours.", "Its runs, timed or not, include those on the perfect crystal, but not any shared ones behind its element's energy."]}}